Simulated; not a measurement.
{"series": "MoF* → Mo* + F* on Mo(321)", "what_changes": "the layer that covers the face", "about": "These values are gathered from the members' own records, and the series may have further members that aren't given here. A pair of members is compared in the methods that have both. The methods disagree on it if two put it in opposite orders, each by more than any stated margin, and it's otherwise too close to tell if one is within that margin. Signs are counted likewise. A percentage is null where the mean size is within the margin. Agreement between methods doesn't show that they're right.", "quantities": [{"quantity": "the top above the reactants, in eV", "methods_and_checks": ["Plane-wave PAW DFT. rev-vdW-DF2 made the structures and vibrations, from starts that learned potentials proposed, and r²SCAN+rVV10, optB88-vdW and RPBE are single points on those structures. optB88-vdW is close kin to rev-vdW-DF2, so their agreement shows little. RPBE has no dispersion, so it binds large fragments too weakly, to the slab and to each other. A star marks what is adsorbed. Energies are electronic, with no zero-point energy unless they say so. PET-MAD ran with D3 dispersion. A covered cell keeps its whole layer, and no barrier to getting through that is counted. Against 15 barriers of small molecules on Ru, Rh, Ir and NiAl, derived from measurements (three are those of functionals that match molecular beams, one of them RPBE), the mean absolute error was 0.41 eV (46% of the mean size) in rev-vdW-DF2, 0.50 (55%) in r²SCAN+rVV10, 0.35 (39%) in optB88-vdW and 0.16 (18%) in RPBE. On average rev-vdW-DF2 put the 7 from the gas 0.56 eV (77%) too low, the 5 splittings on the surface 0.29 eV (31%) too low and the 3 recombinations 0.28 eV (22%) too high. In rev-vdW-DF2, 29 differences between them of over 0.2 eV (0.87 on average) were 58% off, and 86% had the right sign. So rev-vdW-DF2 missed our pass mark (0.2 eV and 25%, with differences under 50% off and 85% right in sign). RPBE met it. Trends between faces are barely tested. No measured case had a halogen, a precursor or a large ligand, or was on Mo or a silicide. That check is of clean faces. Among spectators only two values were checked, water's binding among O on Ru and CO's barrier to burning among O on Rh (with 0.44 of a layer, against the measured 0.5), and the mean absolute error was 0.18 eV (20% of the mean size) in rev-vdW-DF2, 0.33 (37%) in r²SCAN+rVV10, 0.18 (21%) in optB88-vdW and 0.27 (30%) in RPBE. These are too few for a pass."], "members": [{"member": "none", "rev-vdW-DF2": 0.36, "r²SCAN+rVV10": 0.3, "optB88-vdW": 0.36, "RPBE": 0.44}, {"member": "F*, 6 in the cell, or 5.4 a nm²", "note": "Its own record lists doubts. ", "rev-vdW-DF2": 0.64, "r²SCAN+rVV10": 0.6, "optB88-vdW": 0.61, "RPBE": 0.86}], "agreement": {"margin": 0.05, "all methods but RPBE": {"on_each_member's_sign": {"agree": 2, "disagree": 0}, "on_each_pair's_order": {"agree": 1, "disagree": 0}}, "all methods": {"on_each_member's_sign": {"agree": 2, "disagree": 0}, "on_each_pair's_order": {"agree": 1, "disagree": 0}}, "r²SCAN+rVV10 against rev-vdW-DF2": {"on_each_member's_sign": {"agree": 2, "disagree": 0}, "on_each_pair's_order": {"agree": 1, "disagree": 0}, "mean_difference": -0.05, "mean_absolute_difference_as_percent_of_the_mean_size": 10.0, "mean_absolute_difference_in_changes_between_members_as_percent_of_their_mean_size": 7.1}, "optB88-vdW against rev-vdW-DF2": {"on_each_member's_sign": {"agree": 2, "disagree": 0}, "on_each_pair's_order": {"agree": 1, "disagree": 0}, "mean_difference": -0.015, "mean_absolute_difference_as_percent_of_the_mean_size": 3.0, "mean_absolute_difference_in_changes_between_members_as_percent_of_their_mean_size": 10.7}, "RPBE against rev-vdW-DF2": {"on_each_member's_sign": {"agree": 2, "disagree": 0}, "on_each_pair's_order": {"agree": 1, "disagree": 0}, "mean_difference": 0.15, "mean_absolute_difference_as_percent_of_the_mean_size": 30.0, "mean_absolute_difference_in_changes_between_members_as_percent_of_their_mean_size": 50.0}}}]}